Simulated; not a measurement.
{"formula": "YCuGa", "space_group": "P-6m2", "property": "plasma frequency and Fermi velocity", "method": {"name": "r²SCAN", "program": "The DFT code and BoltzTraP2 26.3.1", "known_error": "In our tests on 28 metals, its plasma frequencies missed the measured ones by 13% in the median and were mostly too high, most of all in the magnets Fe and FeSn, at 1.7 and 2.6 times the measured."}, "notes": ["BoltzTraP2 interpolated the bands from 270 irreducible k-points. The sums over the Fermi surface are at 300 K, without spin–orbit coupling. The plasma frequency is Drude's, unscreened. All electrons are taken to have one mean free path λ, which isn't calculated. Correlations that make electrons heavier are left out."], "caution": "The crystal's structure or ground state is in some doubt; see the notes after the results.", "structure": {"cell": {"a": 4.319, "c": 3.558}, "sites": [["Y", "1a", 0, 0, 0], ["Cu", "1d", "1/3", "2/3", 0.5], ["Ga", "1f", "2/3", "1/3", 0.5]], "relaxed_in": "r²SCAN", "starting_structure": "a calculated one from the Open Quantum Materials Database"}, "values": {"plasma_frequency_eV": 4.8, "rms_fermi_velocity_1e5_m_per_s": 5.77, "resistivity_times_mean_free_path_1e-16_ohm_m2": 13.2, "lowest_plasma_frequency_eV": 3.88, "highest_plasma_frequency_eV": 6.25, "resistivity_times_mean_free_path_along_best_axis_1e-16_ohm_m2": 7.38, "resistivity_times_mean_free_path_along_worst_axis_1e-16_ohm_m2": 22.0}, "ground_state": {"method": "r²SCAN", "program": "dft", "energy_above_hull_meV_per_atom": 12, "magnetic_order": "none"}, "notes_on_the_results": {"notes": ["The plasma frequency is 3.88 eV in the ab plane and 6.25 along c, with a root mean square of 4.80. On their own k-mesh, these sums have 0.51 states per eV and atom at the Fermi level.", "The resistivity times λ is 22.0 × 10⁻¹⁶ Ω m² in the ab plane and 7.38 along c, with a harmonic mean of 13.2.", "The remaining notes are on the crystal's structure and ground state.", "The crystal's relaxation began in space group P-6m2 with 6 atoms in the primitive cell, and ended within 0.03 Å of a smaller cell in that group.", "The crystal lies 12 meV per atom above another structure of this formula, one from Alexandria in space group Pnma."]}, "run_times": {"this_property": ["r²SCAN single point with band energies, 3 runs (3 atoms, 891 k-points): from 9 s (bands at 112 k-points) to 10 s (bands at 320 k-points) on 4 vCPUs (AMD EPYC), summing to 28 s.", "BoltzTraP2, band interpolation and Boltzmann transport, 2 runs (3 atoms, 4 bands): 10 s (112 irreducible k-points) and 10 s (270 irreducible k-points) on 4 vCPUs (AMD EPYC).", "Together these used 3.2 vCPU-minutes."]}}